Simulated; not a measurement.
{"formula": "Ca11Mn2N10", "space_group": "Cm", "property": "Bader charges", "method": {"name": "r²SCAN, with Bader's analysis of the density", "program": "our DFT code", "known_error": "In our tests on over 100 crystals, our DFT code's and VASP's mean charges of an element differed by 0.01 e in the median, and by about 0.3 e at most, in perchlorates, where our DFT code's match a calculation with all the electrons."}, "notes": ["Sites are numbered by element in the order of the structure's list, and are given only where an element's atoms differ by 0.05 e or more.", "A Bader charge is not an oxidation state: in a salt it's usually smaller, and in an alloy it also counts how the atoms share the space.", "Our own script averages the atoms' charges, and gives any maximum of the density on a bond between two like atoms of a non-metal or metalloid to those atoms.", "The remaining notes are on the crystal's structure and ground state.", "r²SCAN can choose the wrong magnetic order, or give one to a crystal that really has none."], "caution": "The crystal's structure or ground state is in some doubt; see the notes after the results.", "structure": {"cell": {"a": 6.327, "b": 10.416, "c": 12.293, "beta": 93.53}, "sites": [["Ca", "2a", 0, 0, 0], ["Ca", "2a", 0.2025, 0, 0.3627], ["Ca", "2a", 0.4202, 0, 0.6184], ["Ca", "4b", 0.017, 0.1951, 0.6103], ["Ca", "4b", 0.1007, 0.3066, 0.3794], ["Ca", "4b", 0.4097, 0.2154, 0.8655], ["Ca", "4b", 0.4544, 0.1965, 0.1186], ["Mn", "2a", 0.7884, 0, 0.2407], ["Mn", "2a", 0.8301, 0, 0.7476], ["N", "2a", 0.0878, 0, 0.7282], ["N", "2a", 0.5148, 0, 0.2555], ["N", "4b", 0.1637, 0.1965, 0.9957], ["N", "4b", 0.1873, 0.3577, 0.7296], ["N", "4b", 0.3073, 0.166, 0.494], ["N", "4b", 0.4088, 0.3575, 0.2641]], "relaxed_in": "r²SCAN", "starting_structure": "a calculated one from the Alexandria database"}, "values": {"mean_charges_e": {"Ca": 1.43, "Mn": 0.95, "N": -1.76}, "charges_of_unlike_sites_e": {"N1": -1.46, "N2": -1.66, "N3": -2.02, "N4": -1.66, "N5": -2.02, "N6": -1.55}, "mean_basin_volumes_Å3": {"Ca": 14.1, "Mn": 17.2, "N": 21.5}}, "ground_state": {"method": "r²SCAN", "program": "our DFT code", "energy_above_hull_meV_per_atom": 79, "magnetic_order": "ferromagnetic", "kind_of_order_is_decided_in_this_method": false}, "notes_on_the_results": {"notes": ["The remaining notes are on the crystal's structure and ground state.", "The magnetic order is undecided, since the lowest states are too close to rank with confidence.", "Without a U, the gap in r²SCAN of a compound with moments on an open d shell can be several times too narrow."]}, "run_times": {"this_property": ["Our DFT code, r²SCAN single point with Bader charges (23 atoms, 96 k-points, spin-polarised): 78 s on 16 vCPUs (AMD EPYC)."]}}